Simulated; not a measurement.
{"formula": "BaZn2Ga", "space_group": "R-3m", "property": "plasma frequency and Fermi velocity", "method": {"name": "r²SCAN", "program": "The DFT code and BoltzTraP2 26.3.1", "known_error": "In our tests on 28 metals, its plasma frequencies missed the measured ones by 13% in the median and were mostly too high, most of all in the magnets Fe and FeSn, at 1.7 and 2.6 times the measured."}, "notes": ["BoltzTraP2 interpolated the bands from 638 irreducible k-points. The sums over the Fermi surface are at 300 K, without spin–orbit coupling. The plasma frequency is Drude's, unscreened. All electrons are taken to have one mean free path λ, which isn't calculated. Correlations that make electrons heavier are left out."], "values": {"plasma_frequency_eV": 4.92, "rms_fermi_velocity_1e5_m_per_s": 5.74, "resistivity_times_mean_free_path_1e-16_ohm_m2": 13.2, "lowest_plasma_frequency_eV": 3.34, "highest_plasma_frequency_eV": 5.54, "resistivity_times_mean_free_path_along_best_axis_1e-16_ohm_m2": 11.0, "resistivity_times_mean_free_path_along_worst_axis_1e-16_ohm_m2": 22.2}, "structure": {"cell": {"a": 4.376, "c": 17.793}, "sites": [["Ba", "3a", 0, 0, 0], ["Zn", "6c", 0, 0, 0.1989], ["Ga", "3b", 0, 0, 0.5]], "relaxed_in": "r²SCAN", "starting_structure": "a calculated one from the Alexandria database"}, "ground_state": {"method": "r²SCAN", "program": "dft", "energy_above_hull_meV_per_atom": 101, "magnetic_order": "none"}, "notes_on_the_results": {"notes": ["The plasma frequency is 5.54 eV in the ab plane and 3.34 along c, with a root mean square of 4.92. On their own k-mesh, these sums have 0.69 states per eV and atom at the Fermi level.", "The resistivity times λ is 11.0 × 10⁻¹⁶ Ω m² in the ab plane and 22.2 along c, with a harmonic mean of 13.2."]}, "run_times": {"this_property": ["r²SCAN single point with band energies, 4 runs (4 atoms, 500 k-points): from 7 s (bands at 98 k-points) to 17 s (bands at 320 k-points) on 4 vCPUs (Intel Xeon), summing to 42 s.", "r²SCAN single point with band energies (4 atoms, 500 k-points, bands at 638 k-points): 7 s on 16 vCPUs (Intel Xeon).", "BoltzTraP2, band interpolation and Boltzmann transport, 3 runs (4 atoms, 4 bands): from 9 s (638 irreducible k-points) to 10 s (264 irreducible k-points) on 4 vCPUs (AMD EPYC), summing to 29 s.", "Together these used 6.6 vCPU-minutes."]}}